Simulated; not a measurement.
{"formula": "C17H12BrClN2O", "space_group": "P-1", "property": "band gap", "method": {"name": "HSE06, without phonons or spin–orbit coupling, but for the values that name the coupling", "program": "dft", "known_error": ""}, "notes": ["Coordinates of k are in the reciprocal axes of the conventional cell."], "structure": {"cell": {"a": 6.554, "b": 9.96, "c": 11.943, "alpha": 108.66, "beta": 95.96, "gamma": 94.81}, "sites": [["C", "2i", -0.0052, 0.1999, 0.1147], ["C", "2i", 0.0074, 0.8885, 0.2635], ["C", "2i", 0.0278, 0.8913, 0.5813], ["C", "2i", 0.091, 0.2459, 0.8345], ["C", "2i", 0.1151, 0.0129, 0.6751], ["C", "2i", 0.1138, 0.177, 0.0222], ["C", "2i", 0.1524, 0.7151, 0.9094], ["C", "2i", 0.1851, 0.1309, 0.4501], ["C", "2i", 0.2217, 0.9151, 0.2949], ["C", "2i", 0.2889, 0.0965, 1.0039], ["C", "2i", 0.3114, 0.0364, 0.3881], ["C", "2i", 0.3169, 0.6575, 0.8424], ["C", "2i", 0.3607, 0.6943, 0.7433], ["C", "2i", 0.3671, 0.4541, 0.2826], ["C", "2i", 0.4062, 0.4927, 0.1842], ["C", "2i", 0.4345, 0.563, 0.8767], ["C", "2i", 0.5173, 0.6379, 0.6799], ["H", "2i", 0.0172, 0.1612, 0.1893], ["H", "2i", 0.0375, 0.3403, 0.8194], ["H", "2i", 0.1231, 0.8164, 0.5312], ["H", "2i", 0.2586, 0.2543, 0.8399], ["H", "2i", 0.281, 0.0327, 0.7015], ["H", "2i", 0.2713, 0.7671, 0.7147], ["H", "2i", 0.3193, 0.8404, 0.2464], ["H", "2i", 0.3143, 0.564, 0.1548], ["H", "2i", 0.3285, 0.0473, 0.0727], ["H", "2i", 0.3976, 0.5334, 0.9525], ["H", "2i", 0.4773, 0.0568, 0.4147], ["H", "2i", 0.4524, 0.336, 0.3985], ["O", "2i", 0.3886, 0.0819, 0.9207], ["N", "2i", 0.0359, 0.2484, 0.9502], ["N", "2i", 0.1249, 0.6873, 0.0106], ["Br", "2i", 0.1504, 0.5292, 0.3683], ["Cl", "2i", 0.2969, 0.2776, 0.5713]], "relaxed_in": "r²SCAN+rVV10", "starting_structure": "a measured one from the Crystallography Open Database"}, "values": {"band_gap_eV": 3.49, "gap_type": "indirect, but nearly direct", "valence_top_at": "Γ", "conduction_bottom_at": "zone-boundary point k = (0, 0.5, 0)", "least_direct_gap_eV": 3.52, "least_direct_gap_at": "zone-boundary point k = (0, 0.5, −0.5)", "band_gap_with_spin_orbit_eV": 3.49}, "ground_state": {"method": "r²SCAN+rVV10", "program": "dft", "energy_above_hull_meV_per_atom": 318, "band_gap_eV": 2.7, "magnetic_order": "none"}, "notes_on_the_results": {"notes": ["Spin–orbit coupling doesn't change the gap in r²SCAN on this structure, and so is taken not to change HSE06's.", "The remaining notes are on the crystal's structure and ground state.", "Its volume ends 7% smaller than in the measured structure from which it began. The calculation leaves out thermal and zero-point expansion."]}, "run_times": {"this_property": ["HSE06 single point with band energies (68 atoms, 12 k-points, bands at 4 k-points): 97 s on 32 vCPUs (Intel Xeon).", "r²SCAN single point, 2 runs (68 atoms): 7 s (16 k-points) and 16 s (60 k-points) on 16 vCPUs (AMD EPYC).", "r²SCAN single point with band energies, 2 runs (68 atoms, 16 k-points): 16 s (bands at 36 k-points) and 30 s (bands at 81 k-points) on 16 vCPUs (AMD EPYC).", "r²SCAN+SOC single point with band energies (68 atoms, 16 k-points, with a search for the band edges over many further k-points): 66 s on 16 vCPUs (Intel Xeon).", "Together these used 88 vCPU-minutes.", "Of these, the runs added for a study of the band edges with spin–orbit coupling (methods run: r²SCAN, r²SCAN+SOC) used 36 vCPU-minutes.", "A calculation may also rest on runs that weren't added for it."]}}